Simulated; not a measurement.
{"formula": "ScTi2NiCu2Al3", "space_group": "Amm2", "property": "plasma frequency and Fermi velocity", "method": {"name": "r²SCAN", "program": "The DFT code and BoltzTraP2 26.3.1", "known_error": "In our tests on 28 metals, its plasma frequencies missed the measured ones by 13% in the median and were mostly too high, most of all in the magnets Fe and FeSn, at 1.7 and 2.6 times the measured."}, "notes": ["BoltzTraP2 interpolated the bands from 273 irreducible k-points. The sums over the Fermi surface are at 300 K, without spin–orbit coupling. The plasma frequency is Drude's, unscreened. All electrons are taken to have one mean free path λ, which isn't calculated. Correlations that make electrons heavier are left out."], "structure": {"cell": {"a": 3.857, "b": 11.022, "c": 6.359}, "sites": [["Sc", "2a", 0, 0, 0], ["Ti", "4d", 0, 0.2049, 0.3832], ["Ni", "2a", 0, 0, 0.577], ["Cu", "4e", 0.5, 0.1698, 0.0887], ["Al", "2b", 0.5, 0, 0.3436], ["Al", "4e", 0.5, 0.1241, 0.7069]], "relaxed_in": "r²SCAN", "starting_structure": "a calculated one from the Open Quantum Materials Database"}, "values": {"plasma_frequency_eV": 2.9, "rms_fermi_velocity_1e5_m_per_s": 2.89, "resistivity_times_mean_free_path_1e-16_ohm_m2": 18.0, "lowest_plasma_frequency_eV": 2.29, "highest_plasma_frequency_eV": 3.6, "resistivity_times_mean_free_path_along_best_axis_1e-16_ohm_m2": 11.9, "resistivity_times_mean_free_path_along_worst_axis_1e-16_ohm_m2": 26.8}, "ground_state": {"method": "r²SCAN", "program": "dft", "energy_above_hull_meV_per_atom": 40, "magnetic_order": "none"}, "notes_on_the_results": {"notes": ["The plasma frequency is 3.60 eV along a, 2.64 along b and 2.29 along c, with a root mean square of 2.90. On their own k-mesh, these sums have 0.58 states per eV and atom at the Fermi level.", "The resistivity times λ is 11.9 × 10⁻¹⁶ Ω m² along a, 22.0 along b and 26.8 along c, with a harmonic mean of 18.0."]}, "run_times": {"this_property": ["r²SCAN single point with band energies (9 atoms, 324 k-points, bands at 100 k-points): 27 s on 4 vCPUs (AMD EPYC).", "r²SCAN single point with band energies, 2 runs (9 atoms, 324 k-points): 18 s (bands at 273 k-points) and 19 s (bands at 320 k-points) on 16 vCPUs (AMD EPYC).", "BoltzTraP2, band interpolation and Boltzmann transport, 2 runs (9 atoms, 6 bands): 3 s (273 irreducible k-points) and 4 s (100 irreducible k-points) on 4 vCPUs (Intel Xeon).", "Together these used 12 vCPU-minutes."]}}